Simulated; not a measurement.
{"guest": "Mo", "face": "CsCl-type RuSi(110)", "about": "Mo in place of Ru, from the face inwards. That bears on whether it gathers at the face of a growing film of RuSi, or is buried in it. The face was cut from the crystal with a = 2.93 Å, with Ru and Si outermost.", "method": "Plane-wave PAW DFT in VASP 6.6.1, with its usual datasets at 450 eV. rev-vdW-DF2 made the structures, from the proposals of the learned potential PET-MAD. RPBE, BEEF-vdW and r²SCAN+rVV10 are single points on those, with all lengths scaled to each one's own lattice. The face is an ideal one, in a small cell with no other defect, and energies are electronic unless they say otherwise. The slab is Ru36Si36, 10.4 Å thick with its lowest 24 atoms held, in a cell of 0.73 nm² by 23.9 Å. Its k-mesh is 3×3 for structures and 4×4 shifted for energies, which are extrapolated from a Gaussian smearing of 0.2 eV, and have a dipole correction. The slab's runs have no spin, and each state was tested for a magnet from one start in rev-vdW-DF2. Against rev-vdW-DF2's, lengths are +0.6% in RPBE, +0.3% in BEEF-vdW, -0.6% in r²SCAN+rVV10. The guest is counted from solid Mo, and the atom that it replaces from solid Ru, which needn't be in equilibrium with this compound.", "search": "One Ru atom was replaced in each of 3 of its planes. At each site, PET-MAD relaxed 32 starts up to 1.5 Å off the site, and DFT the lowest one or two that stayed within 2.4 Å of it and left the other atoms on theirs. Any structure in which whole planes of the film had slid was set aside, even if lower, since these values are for the unfaulted film. The guest may be lower between the atoms, on top of the face, or where a neighbour has filled the site, none of which is sought here, and nor is any barrier.", "known_errors": ["Our check against measurements, mostly quoted ones, had only lone atoms in pure metals, with no halogen and only two on a lattice site. It added the interstitials' zero-point energies. For the deepest H's energy against the enthalpy of solution in the bulk, in 14 cases (H), rev-vdW-DF2 was off by a mean 0.11 eV (24% of their mean size), and by 21% in the changes between them, which met our mark. The first figure is 42% in RPBE, 52% in BEEF-vdW and 23% in r²SCAN+rVV10. For the face's state against the deepest, beside the enthalpy of segregation, in 15 cases (C, S, Si and H), rev-vdW-DF2 was off by a mean 0.29 eV (23% of their mean size), and by 56% in the changes between them, which missed our mark. The first figure is 25% in RPBE, 25% in BEEF-vdW and 30% in r²SCAN+rVV10. Those on a lattice site were off by 0.70 eV (50%) and 0.75 eV (79%), against measurements that we had marked beforehand as weak.", "In random samples, the differences between a case's states and tops moved by a mean 0.01 eV (1% of their mean size) and at most 0.10 eV, in 174 cases, with two more k-points each way in rev-vdW-DF2. Lone atoms' formation energies then moved by a mean 0.01 eV (1% of their mean size) and at most 0.14 eV, in 171 cases. The Bader charges' grid wasn't tested.", "Our DFT code, a second code with its own datasets, differed on the energies between states and tops by a mean 0.02 eV (1% of their mean size) and at most 0.14 eV, in 122 cases, and in r²SCAN+rVV10 by a mean 0.02 eV (1% of their mean size) and at most 0.15 eV, in 122 cases. It didn't repeat the formation energies.", "On lattice sites, a larger slab moved those differences in rev-vdW-DF2 by a mean 0.11 eV (13% of their mean size) and at most 0.53 eV, in 18 cases, and the formation energies by a mean 0.09 eV (5% of their mean size) and at most 0.59 eV, in 20 cases.", "Between the atoms, a larger slab moved those differences in rev-vdW-DF2 by a mean 0.08 eV (4% of their mean size) and at most 0.37 eV, in 9 cases, and the formation energies by a mean 0.05 eV (4% of their mean size) and at most 0.20 eV, in 9 cases.", "With three times the starts, on the same potential, 1 of 119 states and 1 of 15 tops were new or over 0.05 eV lower."], "sites": [{"site_under_the_outermost_atoms_Å": 0.2, "the_guest_lies": "in the site", "formation_energy_eV": {"rev-vdW-DF2": 0.96, "RPBE": 0.98, "BEEF-vdW": 1.0, "r²SCAN+rVV10": 1.09, "range": "0.13 eV, 13% of their mean size", "signs": "agree"}, "energy_over_that_at_4.2_Å_eV": {"rev-vdW-DF2": -0.14, "RPBE": -0.13, "BEEF-vdW": -0.09, "r²SCAN+rVV10": -0.19, "range": "0.10 eV, 73% of their mean size", "signs": "agree"}, "in_rev-vdW-DF2": {"move_off_the_site_Å": 0.16, "height_over_the_clean_face's_outermost_atoms_Å": -0.01, "nearest_neighbours_Å": {"Si": [2.56, 2.56, 2.58, 2.58, 2.58, 2.58], "Ru": [2.94, 2.94, 2.99, 2.99]}, "bader_charge_e": 0.27, "largest_move_of_a_film_atom_Å": 0.05, "it_and_its_neighbours_Å": "Mo 0.00 0.00 -0.01; Si 0.49 -1.38 -2.11; Si -0.49 1.38 -2.11; Si 2.48 -0.70 0.01; Si -2.48 0.70 0.01; Si -1.49 -2.11 0.02; Si 1.49 2.12 0.02; Ru 0.97 -2.77 -0.18; Ru -0.97 2.77 -0.18; Ru -1.92 -0.68 -2.20; Ru 1.92 0.68 -2.20"}}, {"site_under_the_outermost_atoms_Å": 2.2, "the_guest_lies": "in the site", "formation_energy_eV": {"rev-vdW-DF2": 1.41, "RPBE": 1.4, "BEEF-vdW": 1.4, "r²SCAN+rVV10": 1.61, "range": "0.21 eV, 14% of their mean size", "signs": "agree"}, "energy_over_that_at_4.2_Å_eV": {"rev-vdW-DF2": 0.31, "RPBE": 0.29, "BEEF-vdW": 0.3, "r²SCAN+rVV10": 0.32, "range": "0.03 eV, 10% of their mean size", "signs": "agree"}, "in_rev-vdW-DF2": {"move_off_the_site_Å": 0.0, "height_over_the_clean_face's_outermost_atoms_Å": -2.21, "nearest_neighbours_Å": {"Si": [2.49, 2.49, 2.55, 2.55, 2.55, 2.55, 2.65, 2.65], "Ru": [2.95, 2.95, 2.96, 2.96, 2.97, 2.98]}, "bader_charge_e": 0.03, "largest_move_of_a_film_atom_Å": 0.07, "it_and_its_neighbours_Å": "Mo 0.00 0.00 -2.21; Si 0.49 -1.39 -4.22; Si -0.49 1.39 -4.22; Si 2.45 -0.69 -2.08; Si -2.45 0.69 -2.08; Si -1.48 -2.08 -2.09; Si 1.48 2.08 -2.09; Si 0.48 -1.35 0.02; Si -0.48 1.36 0.02; Ru -0.98 2.79 -2.19; Ru 0.98 -2.79 -2.18; Ru -2.00 -0.71 -4.27; Ru 2.00 0.71 -4.27; Ru 1.99 0.71 -0.12; Ru -2.00 -0.71 -0.12"}}, {"site_under_the_outermost_atoms_Å": 4.2, "the_guest_lies": "in the site", "formation_energy_eV": {"rev-vdW-DF2": 1.1, "RPBE": 1.11, "BEEF-vdW": 1.09, "r²SCAN+rVV10": 1.28, "range": "0.19 eV, 17% of their mean size", "signs": "agree"}, "in_rev-vdW-DF2": {"move_off_the_site_Å": 0.07, "height_over_the_clean_face's_outermost_atoms_Å": -4.17, "nearest_neighbours_Å": {"Si": [2.54, 2.54, 2.55, 2.55, 2.55, 2.55, 2.57, 2.57], "Ru": [2.96, 2.96, 2.96, 2.96, 3.01, 3.01]}, "bader_charge_e": 0.05, "largest_move_of_a_film_atom_Å": 0.11, "it_and_its_neighbours_Å": "Mo 0.00 0.00 -4.17; Si -2.45 0.69 -4.20; Si 2.45 -0.69 -4.20; Si 1.47 2.07 -4.21; Si -0.49 1.38 -2.08; Si -1.47 -2.08 -4.21; Si 0.49 -1.38 -2.08; Si 0.49 -1.38 -6.28; Si -0.49 1.38 -6.28; Ru 2.03 0.71 -2.13; Ru -2.03 -0.72 -2.13; Ru -0.98 2.79 -4.24; Ru 0.98 -2.79 -4.24; Ru -1.97 -0.70 -6.34; Ru 1.97 0.70 -6.34"}}], "run_times": ["rev-vdW-DF2 single points on a crystal at several volumes in VASP, 3 runs (1 to 2 atoms): 353 to 370 s each on 16 vCPUs (AMD EPYC).", "RPBE single points on a crystal at several volumes in VASP, 3 runs (1 to 2 atoms): 25 to 45 s each on 16 vCPUs (AMD EPYC).", "BEEF-vdW single points on a crystal at several volumes in VASP, 3 runs (1 to 2 atoms): 384 to 431 s each on 16 vCPUs (AMD EPYC).", "r²SCAN+rVV10 single points on a crystal at several volumes in VASP, 3 runs (1 to 2 atoms): 89 to 132 s each on 16 vCPUs (AMD EPYC).", "a search with the learned potential PET-MAD, 4 runs (72 atoms): 47 to 63 s each on 16 vCPUs (AMD EPYC).", "rev-vdW-DF2 relaxation of a slab in VASP, with the learned potential PET-MAD choosing the steps, 5 runs (72 atoms): 866 to 1,526 s each on 16 vCPUs (AMD EPYC, Intel Xeon).", "rev-vdW-DF2 single point on a slab in VASP, with Bader's charges by critic2, 4 runs (72 atoms): 633 to 869 s each on 16 vCPUs (AMD EPYC).", "RPBE, BEEF-vdW and r²SCAN+rVV10 single points on a slab in VASP, 4 runs (72 atoms): 2,573 to 4,870 s each on 16 vCPUs (AMD EPYC, Intel Xeon).", "rev-vdW-DF2 test for spin in VASP, 4 runs (72 atoms): 1,505 to 4,299 s each on 16 vCPUs (AMD EPYC)."]}